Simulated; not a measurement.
{"formula": "Cs2Hg3I8·H2O", "space_group": "Cm", "property": "surface energy and band edges", "of": {"face": "(1 1 0)", "terminations": ["I, with I at 0.09 Å and I at 0.38 Å beneath it as cut", "HgI, with H at 0.94 Å beneath it as cut"]}, "method": {"name": "r²SCAN+rVV10 on a slab", "program": "dft"}, "notes": ["The cut breaks 3.4 Cs–I (3.98 to 4.05 Å) and 2.3 Hg–I (2.87 to 2.96 Å) bonds per nm², besides 1.1 H···I (2.78 Å) hydrogen bonds, for the two new faces together.", "The slab's two sides differ, so its energy and stress are their means, and any pair of numbers is in the order of the terminations.", "The slab is bare and stoichiometric. A learned potential (PET-OMat) chose its cut.", "The values leave out spin–orbit coupling.", "The remaining notes are on the crystal's structure and ground state.", "The gap of a halide in r²SCAN+rVV10 is typically 25 to 35% too narrow, by our tests.", "With spin–orbit coupling a gap in r²SCAN+rVV10 is usually too narrow, so it needn't be nearer the real one than the gap without."], "caution": "Some of these results are doubtful; see the notes after them.", "values": {"mean_surface_energy_J_per_m2": null, "ionisation_energy_eV": null, "electron_affinity_eV": null}, "structure": {"cell": {"a": 7.401, "b": 21.71, "c": 7.627, "beta": 107.65}, "sites": [["Cs", "4b", 0, 0.1235, 0], ["Hg", "2a", 0.2378, 0, 0.5642], ["Hg", "4b", 0.3556, 0.1955, 0.6394], ["O", "2a", 0.8173, 0, 0.8069], ["H", "2a", 0.6923, 0, 0.8232], ["H", "2a", 0.7929, 0, 0.6747], ["I", "2a", 0.3709, 0, 0.9392], ["I", "2a", 0.8806, 0, 0.3261], ["I", "4b", 0.0091, 0.3045, 1.0119], ["I", "4b", 0.4544, 0.0976, 0.444], ["I", "4b", 0.4495, 0.3103, 0.4946]], "relaxed_in": "r²SCAN+rVV10", "starting_structure": "a measured one from the Crystallography Open Database", "slab": {"atoms": 48, "thickness_A": 20.1, "surface_cell": {"a": 7.63, "b": 11.47, "gamma": 84.4}}}, "ground_state": {"method": "r²SCAN+rVV10", "program": "dft", "energy_above_hull_meV_per_atom": 0, "magnetic_order": "none"}, "notes_on_the_results": {"notes": ["As cut, the slab has an electric field inside, from a polar cut or from charge that passes between its sides, and it wasn't relaxed. Another termination of this face needn't have one. Such a field tilts a slab's levels, and makes its energy depend on its thickness. So its figures are unreliable, and none is given as a value."], "on_the_method": {"known_error": "None applies, since it gives no value."}}, "run_times": {"this_property": ["The learned potential PET-OMat, first guess at the structure, which DFT may not use (16 atoms): 8 s on 4 vCPUs (AMD EPYC).", "The learned potential PET-OMat, screening and relaxations of candidate slabs, 5 runs (at most 128 atoms): from 85 s (1 face) to 6.7 min (14 faces) on 16 vCPUs, summing to 15 min.", "r²SCAN+rVV10 single point, 19 runs: from 23 s (32 atoms, 16 k-points) to 16 min (96 atoms, 20 k-points, cell with vacuum) on 16 vCPUs (Intel Xeon), summing to 74 min.", "r²SCAN+rVV10 single point, 7 runs (16 atoms): from 30 s (24 k-points) to 83 s (28 k-points) on 4 vCPUs (Intel Xeon), summing to 6.9 min.", "r²SCAN+rVV10 relaxation in a fixed cell, 2 runs (9 k-points, cell with vacuum): 28 s (16 atoms, 8 steps) and 60 s (32 atoms, 7 steps) on 16 vCPUs (Intel Xeon).", "r²SCAN+rVV10 single point with band energies (32 atoms, 9 k-points, bands at 20 k-points, cell with vacuum): 78 s on 16 vCPUs (Intel Xeon).", "r²SCAN+rVV10 single point with band energies, 2 runs (16 atoms, bands at 1 k-point): 21 s (15 k-points) and 52 s (20 k-points) on 4 vCPUs (Intel Xeon).", "HSE06 single point with band energies (16 atoms, 20 k-points, bands at 2 k-points): 46 s on 32 vCPUs (Intel Xeon).", "HSE06 single point (16 atoms, 4 k-points, cell with vacuum): 34 s on 16 vCPUs (Intel Xeon).", "Together these used 26 vCPU-hours.", "These runs were for 9 cuts of its faces together."]}}